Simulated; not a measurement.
{"formula": "RhZn2Al", "space_group": "I-4m2", "property": "Bader charges", "method": {"name": "r²SCAN, with Bader's analysis of the density", "program": "our DFT code", "known_error": "In our tests on over 100 crystals, our DFT code's and VASP's mean charges of an element differed by 0.01 e in the median, and by about 0.3 e at most, in perchlorates, where our DFT code's match a calculation with all the electrons."}, "notes": ["Sites are numbered by element in the order of the structure's list, and are given only where an element's atoms differ by 0.05 e or more.", "A Bader charge is not an oxidation state: in a salt it's usually smaller, and in an alloy it also counts how the atoms share the space.", "Our own script averages the atoms' charges, and gives any maximum of the density on a bond between two like atoms of a non-metal or metalloid to those atoms.", "Electrons between the atoms, as in an electride, count as an atom's unless the density has a maximum there."], "values": {"mean_charges_e": {"Rh": -1.53, "Zn": -0.01, "Al": 1.56}, "charges_of_unlike_sites_e": {"Zn1": 0.11, "Zn2": -0.13}, "mean_basin_volumes_Å3": {"Rh": 20.8, "Zn": 13.0, "Al": 7.8}}, "structure": {"cell": {"a": 3.733, "c": 7.83}, "sites": [["Rh", "2a", 0, 0, 0], ["Zn", "2b", 0, 0, 0.5], ["Zn", "2c", 0, 0.5, 0.25], ["Al", "2d", 0, 0.5, 0.75]], "relaxed_in": "r²SCAN", "starting_structure": "a calculated one from the Alexandria database"}, "ground_state": {"method": "r²SCAN", "program": "our DFT code", "energy_above_hull_meV_per_atom": 86, "magnetic_order": "none"}, "run_times": {"this_property": ["Our DFT code, r²SCAN single point with Bader charges (4 atoms, 3,888 k-points): 35 s on 4 vCPUs (Intel Xeon)."]}}